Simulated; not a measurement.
{"formula": "Sc6AlP2Se3", "space_group": "C2/m", "property": "relaxed structure and formation energy", "method": {"name": "r²SCAN", "program": "dft", "known_error": "On compounds other than oxides and halides in our tests, it missed measured formation enthalpies by 0.06 eV per atom and volumes by 1.6% on average. Its competing phases and elements may have used any of our builds. Put on one zero, their energies agreed within 0.13 meV per atom in nine of ten, but about one magnetic run in fifty ended in another state."}, "notes": ["A learned potential took the relaxation's first steps, and DFT finished it. No distortion of lower symmetry was looked for, except any that an order of spins or orbitals brings, so the crystal may be unstable against one.", "The hull is built from a list of measured and predicted phases of these elements, in the same method. Most of those were relaxed by a learned potential and then loosely by DFT, which in a few left the potential's cell as it was.", "In our tests the cohesive energies of 22 transition metals missed by 0.4 eV per atom on average, and a compound carries its elements' errors in proportion.", "The states at the Fermi level are averaged over about 0.1 eV.", "A label such as Sc1 counts that element's sites, in the structure's order.", "Our list of phases has no other structure of this formula, so none was compared."], "structure": {"cell": {"a": 16.896, "b": 3.776, "c": 7.846, "beta": 104.17}, "sites": [["Sc", "4i", 0.1672, 0, 0.0984], ["Sc", "4i", 0.1736, 0, 0.5701], ["Sc", "4i", 0.4959, 0, 0.7436], ["Al", "2a", 0, 0, 0], ["P", "4i", 0.3329, 0, 0.665], ["Se", "2c", 0, 0, 0.5], ["Se", "4i", 0.3329, 0, 0.1697]], "relaxed_in": "r²SCAN", "before_relaxation": {"source": "a calculated one from the Alexandria database", "space_group": "C2/m", "cell": {"a": 16.895, "b": 3.784, "c": 7.848, "beta": 104.23}, "sites": [["Sc", "4i", 0.1683, 0, 0.0998], ["Sc", "4i", 0.1737, 0, 0.5695], ["Sc", "4i", 0.4956, 0, 0.7425], ["Al", "2a", 0, 0, 0], ["P", "4i", 0.3331, 0, 0.6658], ["Se", "2c", 0, 0, 0.5], ["Se", "4i", 0.3337, 0, 0.1693]]}}, "values": {"formation_energy_eV_per_atom": -1.533, "energy_above_hull_meV_per_atom": 95, "cohesive_energy_eV_per_atom": 5.04, "band_gap_eV": 0.0, "states_at_fermi_level_per_eV_per_atom": 0.32, "unenhanced_sommerfeld_coefficient_mJ_per_K2_per_mol_of_atoms": 0.75, "density_g_per_cm3": 4.08, "volume_Å3_per_atom": 20.22, "magnetic_order": "none", "dimensions_of_bonding": 3, "is_polar": false, "nearest_neighbours_Å": {"Sc–P": 2.61, "Sc–Se": 2.7, "Sc–Al": 2.74}, "neighbours": {"Sc1": "2 P at 2.65 Å, 3 Se (1 at 2.72 and 2 at 2.83 Å), 1 Al at 2.74 Å and 7 Sc at 3.68 to 3.79 Å", "Sc2": "3 P (1 at 2.61 and 2 at 2.62 Å), 3 Se (2 at 2.80 and 1 at 2.85 Å) and 9 Sc at 3.58 to 3.79 Å [ScP₃Se₃ octahedron, angles 85 to 94°]", "Sc3": "1 P at 2.67 Å, 3 Se (2 at 2.70 and 1 at 2.81 Å) and 2 Al at 2.75 Å [ScPSe₃, with angles of 88, 89, 92 and 179°]", "Al": "6 Sc (2 at 2.74 and 4 at 2.75 Å) [octahedron, angles 87 to 93°]", "P": "6 Sc at 2.61 to 2.67 Å", "Se1": "6 Sc (4 at 2.70 and 2 at 2.85 Å)", "Se2": "6 Sc at 2.72 to 2.83 Å"}, "shortest_distances_of_other_pairs_Å": {"Al–Al": 3.78}, "lowest_mixture_of_other_formulas": [{"formula": "Sc2PSe", "space_group": "P6_3/mmc", "share_of_atoms": 0.583, "formation_energy_eV_per_atom": -1.861, "structure_is_by_analogy": true}, {"formula": "Sc6PSe5", "space_group": "C2/m", "share_of_atoms": 0.25, "formation_energy_eV_per_atom": -1.851, "structure_is_from": "Alexandria"}, {"formula": "ScAl", "space_group": "Pbam", "share_of_atoms": 0.167, "formation_energy_eV_per_atom": -0.479, "structure_is_from": "OQMD"}], "energy_above_that_mixture_meV_per_atom": 95}, "notes_on_the_results": {"notes": ["Through its 2 P and 3 Se, Sc1 shares edges with 8 Sc, and corners with 9 Sc (Sc–P/Se–Sc 90 to 178°). Through its 3 P and 3 Se, Sc2 shares edges with 12 Sc, and corners with 6 Sc (Sc–P/Se–Sc 177 to 180°). Through its 1 P and 3 Se, Sc3 shares edges with 5 Sc, and corners with 10 Sc (Sc–Se/P–Sc 89 to 180°). That count leaves out Al.", "The formation energy is relative to hcp Sc (ferromagnetic in r²SCAN, unlike the real metal; the moments lower that metal by about 40 meV per Sc atom), fcc Al, black P (measured enthalpies usually start from red P or else from white P, which lies higher) and trigonal Se.", "No lower state came from starting with parallel spins."]}, "run_times": {"relaxation_and_ground_state": ["The learned potential PET-MAD, first guess at the structure, which DFT may not use (12 atoms): 19 s on 4 vCPUs (AMD EPYC).", "r²SCAN single point, 2 runs (12 atoms): 22 s (36 k-points, spin-polarised) and 22 s (160 k-points, light settings) on 4 vCPUs (Intel Xeon).", "r²SCAN single point, 3 runs (12 atoms): from 10 s to 16 s (both of those: 160 k-points, spin-polarised, light settings) on 16 vCPUs (Intel Xeon), summing to 40 s.", "r²SCAN relaxation (12 atoms, 160 k-points, 5 steps): 9 s on 16 vCPUs (AMD EPYC).", "r²SCAN single point with band energies (12 atoms, 192 k-points, bands at 282 k-points): 12 s on 16 vCPUs (AMD EPYC).", "Together these used 20 vCPU-minutes."]}}